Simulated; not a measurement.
{"formula": "Cs2CuCl4", "space_group": "Pnma", "property": "relaxed structure and ground state", "method": {"name": "revPBE+D3", "program": "dft", "in_general": "The crystal is relaxed with density functional theory in a plane-wave PAW code, using revPBE+D3, with spin. That is revPBE, a GGA functional, with the D3(BJ) correction for dispersion forces. DFT starts from a learned potential's guess (PET-MAD or PET-OMat) where that lies near the starting structure, and from the starting structure too where the guess goes far. A few collinear magnetic orders are tried wherever a moment survives, and the relaxation keeps the starting symmetry unless such an order lowers it. All this is at 0 K, for perfectly ordered crystals, without zero-point energy, spin–orbit coupling or a Hubbard U."}, "structure": {"cell": {"a": 9.944, "b": 7.693, "c": 12.45}, "sites": [["Cs", "4c", 0.0117, 0.25, 0.1708], ["Cs", "4c", 0.1359, 0.25, 0.6026], ["Cu", "4c", 0.231, 0.25, 0.9161], ["Cl", "4c", 0.0069, 0.25, 0.8764], ["Cl", "4c", 0.3484, 0.25, 0.0731], ["Cl", "8d", 0.2124, 0.0161, 0.3578]], "relaxed_in": "revPBE+D3", "starting_structure": "a measured one from the Crystallography Open Database", "before_relaxation": {"space_group": "Pnma", "cell": {"a": 9.76, "b": 7.609, "c": 12.397}, "sites": [["Cs", "4c", 0.0056, 0.25, 0.1748], ["Cs", "4c", 0.134, 0.25, 0.6032], ["Cu", "4c", 0.2305, 0.25, 0.9181], ["Cl", "4c", 0.0054, 0.25, 0.8812], ["Cl", "4c", 0.343, 0.25, 0.0751], ["Cl", "8d", 0.2063, 0.0112, 0.3556]]}}, "values": {"volume_Å3_per_atom": 34.02, "density_g_per_cm3": 3.29, "formation_energy_eV_per_atom": -1.478, "band_gap_eV": 0.56, "least_direct_gap_eV": 0.56, "magnetic_order": "antiferromagnetic", "net_spin_moment_μB_per_formula_unit": 0.0, "largest_atomic_spin_moment_μB": 0.51}, "measured": ["Measured at an unlisted temperature: a = 9.760 Å, b = 7.609 Å and c = 12.397 Å (McGinnety, Journal of the American Chemical Society 94, 8406, 1972; COD 4124510). The relaxed volume is 3.5% larger. In the measured cell, the relaxed fractional coordinates put every atom within 0.08 Å of its measured place."], "notes_on_the_results": {"notes": ["Relaxed Cs₂CuCl₄: space group Pnma, 28 atoms in the primitive cell, 34.02 Å³ per atom, 3.29 g/cm³", "Neighbours: Cs1 has 9 Cl at 3.50 to 3.90 Å and 1 Cu at 3.85 Å. Cs2 has 11 Cl at 3.60 to 4.07 Å and 2 Cu at 4.02 and 4.03 Å. Cu has 4 Cl (2 at 2.24 and 2 at 2.28 Å) [CuCl₄, with angles of 99, 100, 132 and 133°]. Cl1 has 1 Cu at 2.28 Å and 5 Cs at 3.64 to 3.90 Å. Cl2 has 1 Cu at 2.28 Å and 5 Cs at 3.56 to 3.87 Å. Cl3 has 1 Cu at 2.24 Å and 5 Cs at 3.50 to 4.07 Å.", "DFT ends in this structure both from the starting structure and from a learned potential's guess.", "Formation energy: −1.478 eV per atom, from bcc Cs (space group Im-3m), fcc Cu (space group Fm-3m) and Cl₂ molecules.", "Magnetism: antiferromagnetic, with no net moment. Spins are opposed in half of the Cu–Cu pairs at 6.35 Å and in all at 6.47 Å. The spins form (210) layers 1.8 to 2.4 Å apart, two up and two down. The moments within atomic spheres, whose radii are about 0.4 of each atom's shortest bond and so grow with it, are Cu ±0.51, Cl1 ±0.08, Cl2 ±0.08, Cl3 ±0.08 μB. With these spins parallel, the net moment is 1.00 μB per formula unit, which counts the spin outside the spheres too.", "This is the lowest state found from ten collinear starts. On the structure relaxed from parallel spins, rougher runs with fewer k-points give the states these energies in meV per Cu, by the share of Cu–Cu pairs that are opposed: this order (half at 6.35 Å and all at 6.47 Å), −1.4; half at 6.35 Å and half at 6.47 Å, −1.4; half at 6.35 Å and none at 6.47 Å, −1.3; all at 6.35 Å and none at 6.47 Å, −0.7; parallel, 0. With the full k-points, and relaxed only where that promised a gain, this state lies 1.3 meV per Cu below parallel spins. Relaxing this order promised next to no gain, so its structure is the one to which the parallel start relaxed. The list leaves out further states, from −0.6 up.", "Band gap (revPBE+D3): 0.56 eV, direct. That is in the zone of the magnetic cell, which is twice as large as the crystal's primitive cell and folds its bands."]}, "run_times": {"this_calculation": ["The learned potential PET-MAD, first guess at the structure, which DFT may not use (28 atoms): 10 s on 4 vCPUs (AMD EPYC).", "revPBE+D3 single point, 7 runs (28 atoms): from 15 s (18 k-points, light settings) to 46 s (12 k-points, spin-polarised) on 4 vCPUs (AMD EPYC), summing to 4.0 min.", "revPBE+D3 single point, 12 runs (spin-polarised): from 8 s (28 atoms, 18 k-points, light settings) to 34 s (56 atoms, 24 k-points) on 16 vCPUs, summing to 4.1 min.", "revPBE+D3 relaxation, 2 runs (28 atoms, spin-polarised): 20 s (12 k-points, 4 steps) and 32 s (54 k-points, 6 steps) on 16 vCPUs.", "revPBE+D3 single point with band energies, 2 runs (56 atoms, 24 k-points, spin-polarised): 77 s (bands at 21 k-points) and 2.5 min (bands at 59 k-points) on 16 vCPUs (AMD EPYC).", "s-dftd3, D3 dispersion energies at several volumes (28 atoms): 1 s on 4 vCPUs (AMD EPYC).", "Together these used 2.6 vCPU-hours."]}}